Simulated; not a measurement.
{"formula": "C8H6Br2O", "space_group": "P2_12_12_1", "property": "Bader charges", "method": {"name": "r²SCAN+rVV10, with Bader's analysis of the density", "program": "our DFT code", "known_error": "In our tests on over 100 crystals, our DFT code's and VASP's mean charges of an element differed by 0.01 e in the median, and by about 0.3 e at most, in perchlorates, where our DFT code's match a calculation with all the electrons."}, "notes": ["Sites are numbered by element in the order of the structure's list, and are given only where an element's atoms differ by 0.05 e or more.", "A Bader charge is not an oxidation state: in a salt it's usually smaller, and in an alloy it also counts how the atoms share the space.", "Our own script averages the atoms' charges, and gives any maximum of the density on a bond between two like atoms of a non-metal or metalloid to those atoms.", "The remaining notes are on the crystal's structure and ground state.", "In a crystal of molecules, the gap in r²SCAN+rVV10 was typically 35 to 45% narrower than by G₀W₀ in our tests."], "structure": {"cell": {"a": 3.966, "b": 9.498, "c": 21.813}, "sites": [["C", "4a", 0.0109, 0.073, 0.3388], ["C", "4a", 0.0559, 0.4333, 0.1447], ["C", "4a", 0.0832, 0.6819, 0.1214], ["C", "4a", 0.1802, 0.1116, 0.2806], ["C", "4a", 0.2135, 0.4028, 0.0895], ["C", "4a", 0.2131, 0.0086, 0.7399], ["C", "4a", 0.198, 0.4871, 0.5509], ["C", "4a", 0.2409, 0.6527, 0.0663], ["H", "4a", 0.0108, 0.8465, 0.3254], ["H", "4a", 0.0285, 0.7899, 0.134], ["H", "4a", 0.0325, 0.0775, 0.7626], ["H", "4a", 0.0719, 0.9269, 0.2264], ["H", "4a", 0.1858, 0.2627, 0.5358], ["H", "4a", 0.2652, 0.295, 0.0765], ["O", "4a", 0.2295, 0.2342, 0.2669], ["Br", "4a", 0.0015, 0.9453, 0.6645], ["Br", "4a", -0.0055, 0.5278, 0.4743]], "relaxed_in": "r²SCAN+rVV10", "starting_structure": "a measured one from the Crystallography Open Database"}, "values": {"mean_charges_e": {"C": 0.1, "H": 0.11, "O": -1.2, "Br": -0.1}, "charges_of_unlike_sites_e": {"C1": -0.03, "C2": -0.04, "C3": -0.02, "C4": 1.04, "C5": 0.03, "C6": -0.1, "C7": -0.12, "C8": 0.01, "H1": 0.1, "H2": 0.1, "H3": 0.13, "H4": 0.14, "H5": 0.08, "H6": 0.09, "Br1": -0.13, "Br2": -0.07}, "mean_basin_volumes_Å3": {"C": 10.2, "H": 5.8, "O": 17.0, "Br": 35.6}}, "ground_state": {"method": "r²SCAN+rVV10", "program": "our DFT code", "energy_above_hull_meV_per_atom": 216, "magnetic_order": "none"}, "run_times": {"this_property": ["Our DFT code, r²SCAN+rVV10 single point with Bader charges (68 atoms, 48 k-points): 37 s on 16 vCPUs (Intel Xeon)."]}}